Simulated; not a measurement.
{"formula": "Ca4MnF10", "space_group": "R-3m", "property": "magnetocrystalline anisotropy and orbital moments", "method": {"name": "r²SCAN with spin–orbit coupling, in the projected form, by second variation", "program": "dft", "known_error": "On insulators with first-row d³ or high-spin d⁵ ions in our tests, it missed the measured anisotropy by up to 0.35 meV per magnetic atom. On eight of those in the DFT code, second variation missed by up to 0.13 meV, which was half of that crystal's measured value, and gave the wrong sign for one with a tiny anisotropy. r²SCAN has no unique form for spins that can tilt. On 60 random magnets with small cells, in the DFT code but with older PAW data and coarser k-meshes, the spin–orbit part in its multicollinear form, which we trust less, differed from the projected form's by a median of 21%, and had the other sign for 6. In the projected form, second variation came within 10% of self-consistent runs for 56 of the 58 of those that had both."}, "notes": ["These values belong to the calculated collinear order, which may well not be the real one, and another order would have others.", "Spin–orbit coupling is added to the collinear state by second variation. In r²SCAN the spin moments within atomic spheres are Mn ±4.35 μB. This calculation leaves out the U, so its moments and gap differ from the ground state's. Without spin–orbit coupling, and on a rough k-mesh, the gap is about 4.6 eV.", "The anisotropy is for 0 K, and includes the dipolar energy.", "The remaining notes are on the crystal's structure and ground state.", "In our tests on five chlorides and bromides, the gap in r²SCAN with a U was up to 1.5 eV too narrow. We have tested no fluoride, whose gap may be several eV too narrow.", "r²SCAN+U can choose the wrong magnetic order, or give one to a crystal that really has none."], "caution": "Some of these results are doubtful; see the notes after them.", "structure": {"cell": {"a": 3.817, "c": 46.475}, "sites": [["Ca", "6c", 0, 0, 0.2007], ["Ca", "6c", 0, 0, 0.3978], ["Mn", "3a", 0, 0, 0], ["F", "6c", 0, 0, 0.0472], ["F", "6c", 0, 0, 0.1498], ["F", "6c", 0, 0, 0.2517], ["F", "6c", 0, 0, 0.3479], ["F", "6c", 0, 0, 0.4488]], "relaxed_in": "r²SCAN+U (U = 1.7 eV on Mn)", "starting_structure": "a calculated one from the Alexandria database"}, "values": {"anisotropy_constant_MJ_per_m3": 0.02, "anisotropy_energy_meV_per_magnetic_atom": 0.025, "easy_axis": "a", "hard_axis": "[0.50 1 0]", "direction_is_clear_of_the_known_error": false}, "ground_state": {"method": "r²SCAN+U", "program": "dft", "energy_above_hull_meV_per_atom": 11, "magnetic_order": "antiferromagnetic"}, "notes_on_the_results": {"notes": ["In the calculated order, spins are opposed in 2/3 of the Mn–Mn pairs at 3.82 Å. The real crystal's pattern can be another.", "The easiest direction comes out as a. Spins along [−0.15 −0.30 1] cost 0.0248 meV per magnetic atom more, and along [0.50 1 0], the hardest, 0.1172. The barrier between the first two is K = 0.0204 MJ/m³. K is less than semilocal functionals usually miss by in an insulator, so which direction is easier isn't settled. The order has less symmetry than the crystal, and this is for the domain whose spins are reversed by the shortest step along [110] and kept by that along a.", "In meV per magnetic atom, the energy along [−0.15 −0.30 1] less that along a is made of +0.0028 from spin–orbit coupling in second variation and +0.0221 from the dipolar fields between the atoms (without a sample's shape). Half the change in each element's spin–orbit energy is Ca −0.0007, Mn −0.0014, F +0.0046. That splits what two elements cause together equally between them, and would add up to the first part if second order were exact.", "Orbital moments projected on orthogonalised (Löwdin) atomic orbitals are all under 0.002 μB.", "The dipolar part is summed over the spin density of the run without spin–orbit coupling. It leaves out each atom's field on itself, taking an atom to be all the points that lie nearest to it. With touching spheres as the atoms, it would be +0.0266 meV per magnetic atom, in place of +0.0221.", "In its projected form, r²SCAN sees the spin density only along the direction that is being tested, so a tilt of the spins away from that direction has no exchange field.", "The finest k-mesh has 288 points, with a smearing of 0.05 eV. The directions are compared by their free energies at that smearing. The PAW data and the cutoff, of 627 eV, are the defaults of the DFT code."]}, "run_times": {"this_property": ["r²SCAN single point (30 atoms, 36 k-points, spin-polarised): 29 s on 8 vCPUs (Intel Xeon).", "NumPy and SciPy, dipolar sum over the spin density: 20 s on 8 vCPUs (Intel Xeon).", "r²SCAN single point with force-theorem magnetic anisotropy, continued from the converged state, 2 runs (30 atoms, 36 k-points, spin-polarised): 88 s and 5.3 min (288-point k-mesh for the non-self-consistent bands) on 8 vCPUs (Intel Xeon).", "Together these used 60 vCPU-minutes."]}}